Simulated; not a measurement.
{"formula": "Fe6CoPd5", "space_group": "Immm", "property": "relaxed structure and formation energy", "method": {"name": "r²SCAN", "program": "dft", "known_error": "On magnetic metals in our tests, it missed measured formation enthalpies by 0.08 eV per atom and volumes by 2% on average. Its competing phases and elements may have used any of our builds. Put on one zero, their energies agreed within 0.13 meV per atom in nine of ten, but about one magnetic run in fifty ended in another state."}, "notes": ["A learned potential took the relaxation's first steps, and DFT finished it. No distortion of lower symmetry was looked for, except any that an order of spins or orbitals brings, so the crystal may be unstable against one.", "The hull is built from a list of measured and predicted phases of these elements, in the same method. Most of those were relaxed by a learned potential and then loosely by DFT, which in a few left the potential's cell as it was.", "In our tests the cohesive energies of 22 transition metals missed by 0.4 eV per atom on average, and a compound carries its elements' errors in proportion.", "The states at the Fermi level are averaged over about 0.1 eV.", "A label such as Fe1 counts that element's sites, in the structure's order.", "Our list of phases has no other structure of this formula, so none was compared.", "r²SCAN puts the magnetic metals Cr, Fe and Co too low in energy beside many of their compounds, so one that has been made can seem unstable, most of all where that element is among its competing phases. In our tests, the formation energies of CoSb, Co₂P, Zr₂Co, HfCo₂, FeGe, FeSi and Cr₃Si lay about 0.1 to 0.2 eV per atom above measured ones, but those of Pt's alloys with Cr or Fe (CrPt₃, FePt, FePt₃ and Fe₃Pt) lay about as far below.", "r²SCAN can give a metal moments that are too large, or that the real one lacks, and can choose the wrong order."], "values": {"formation_energy_eV_per_atom": -0.086, "energy_above_hull_meV_per_atom": 59, "cohesive_energy_eV_per_atom": 4.52, "band_gap_eV": 0.0, "states_at_fermi_level_per_eV_per_atom": 0.69, "unenhanced_sommerfeld_coefficient_mJ_per_K2_per_mol_of_atoms": 1.62, "density_g_per_cm3": 9.59, "volume_Å3_per_atom": 13.36, "magnetic_order": "ferromagnetic", "kind_of_order_is_decided_in_this_method": true, "net_moment_μB_per_formula_unit": 22.05, "dimensions_of_bonding": 3, "is_polar": false, "nearest_neighbours_Å": {"Fe–Co": 2.52, "Fe–Pd": 2.6}, "neighbours": {"Fe1": "2 Co at 2.59 Å, 6 Pd (2 at 2.60, 2 at 2.67 and 2 at 2.70 Å) and 4 Fe at 2.66 Å [cuboctahedron]", "Fe2": "1 Co at 2.52 Å, 7 Pd at 2.61 to 2.71 Å and 4 Fe (2 at 2.66 and 2 at 2.85 Å) [cuboctahedron]", "Co": "8 Fe (4 at 2.52 and 4 at 2.59 Å) and 4 Pd at 2.75 Å [cuboctahedron]", "Pd1": "8 Fe (4 at 2.61 and 4 at 2.70 Å) and 4 Pd at 2.70 Å [cuboctahedron]", "Pd2": "8 Fe (2 at 2.60, 4 at 2.61 and 2 at 2.71 Å), 2 Pd at 2.71 Å and 2 Co at 2.75 Å [cuboctahedron]", "Pd3": "8 Fe (4 at 2.67 and 4 at 2.69 Å) and 4 Pd (2 at 2.70 and 2 at 2.71 Å) [cuboctahedron]"}, "shortest_distances_of_other_pairs_Å": {"Co–Co": 3.87}, "lowest_mixture_of_other_formulas": [{"formula": "FePd2", "space_group": "I4/mmm", "share_of_atoms": 0.625, "formation_energy_eV_per_atom": -0.161, "structure_is_from": "Alexandria"}, {"formula": "Fe4Co", "space_group": "I4/mmm", "share_of_atoms": 0.278, "formation_energy_eV_per_atom": -0.109, "structure_is_from": "Alexandria"}, {"formula": "Fe5Co2", "space_group": "R-3m", "share_of_atoms": 0.097, "formation_energy_eV_per_atom": -0.146, "structure_is_from": "Alexandria"}], "energy_above_that_mixture_meV_per_atom": 59}, "structure": {"cell": {"a": 3.873, "b": 7.223, "c": 11.462}, "sites": [["Fe", "4g", 0, 0.2386, 0], ["Fe", "8l", 0, 0.2589, 0.341], ["Co", "2b", 0, 0.5, 0.5], ["Pd", "2c", 0.5, 0.5, 0], ["Pd", "4i", 0, 0, 0.1704], ["Pd", "4j", 0.5, 0, 0.3353]], "relaxed_in": "r²SCAN", "before_relaxation": {"source": "a calculated one from the Alexandria database", "space_group": "Immm", "cell": {"a": 3.834, "b": 7.402, "c": 11.407}, "sites": [["Fe", "4g", 0, 0.2413, 0], ["Fe", "8l", 0, 0.256, 0.3388], ["Co", "2b", 0, 0.5, 0.5], ["Pd", "2c", 0.5, 0.5, 0], ["Pd", "4i", 0, 0, 0.1657], ["Pd", "4j", 0.5, 0, 0.3336]]}}, "notes_on_the_results": {"notes": ["The formation energy is relative to ferromagnetic bcc Fe, ferromagnetic fcc Co (lower in r²SCAN than its usual form) and fcc Pd (ferromagnetic in r²SCAN, unlike the real metal; the moments lower that metal by about 10 meV per Pd atom)."]}, "run_times": {"relaxation_and_ground_state": ["The learned potential PET-OMat, first guess at the structure, which DFT may not use (12 atoms): 12 s on 4 vCPUs (AMD EPYC).", "r²SCAN single point, 2 runs (12 atoms): 16 s (300 k-points, light settings) and 20 s (72 k-points, spin-polarised) on 4 vCPUs.", "r²SCAN single point, 20 runs (spin-polarised): from 7 s (12 atoms, 300 k-points, light settings) to 98 s (24 atoms, 180 k-points, light settings) on 16 vCPUs, summing to 9.1 min.", "r²SCAN relaxation, 5 runs (spin-polarised): from 18 s (12 atoms, 288 k-points, 6 steps) to 1.9 min (24 atoms, 144 k-points, 7 steps) on 16 vCPUs (AMD EPYC), summing to 4.5 min.", "r²SCAN single point (24 atoms, 150 k-points, spin-polarised, light settings): 69 s on 16 vCPUs (AMD EPYC).", "r²SCAN single point with band energies (12 atoms, 540 k-points, bands at 233 k-points, spin-polarised): 35 s on 16 vCPUs (AMD EPYC).", "Together these used 4.2 vCPU-hours."]}}